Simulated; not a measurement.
{"title": "NH₂* + H* → NH₃(g), at two neighbouring top atoms (Al–NH₂ and Al–H) on otherwise H-covered AlN(0001)", "sort": "recombinative desorption", "process": "epitaxy on AlN from the vapour, or its doping, pretreatment or contamination", "equation": "NH₂* + H* → NH₃(g)", "surface": "H-covered AlN(0001): the face that ends in Al. Three top atoms in four bear H, except at the reacting site. The site is two neighbouring top atoms (Al and Al), of which the first bears NH₂ and the second H. In the equation, * marks a group on the surface.", "series": [{"series": "recombinative desorption, as the crystal changes (reaction: NH₂* + H* → NH₃(g); face: (0001); cover of the other sites: H; site: two neighbouring top atoms)", "what_changes": "the crystal", "here": "AlN, at two neighbouring top atoms (Al–NH₂ and Al–H), with one top atom in four uncovered"}, {"series": "recombinative desorption, as the reaction changes (crystal: AlN; face: (0001); cover of the other sites: H; site: two neighbouring top atoms)", "what_changes": "the reaction", "here": "NH₂* + H* → NH₃(g), at two neighbouring top atoms (Al–NH₂ and Al–H), with one top atom in four uncovered"}, {"series": "recombinative desorption, as the face changes (reaction: NH₂* + H* → NH₃(g); crystal: AlN; cover of the other sites: H)", "what_changes": "the face", "here": "(0001), at two neighbouring top atoms (Al–NH₂ and Al–H), with one top atom in four uncovered"}], "method": {"slab": "The slab has 8 atomic layers, and was built at the bulk's r²SCAN+rVV10 lattice constants. Its lowest two layers are held, as is the underside's ending of H on three dangling bonds in four and BF₃ on the fourth. The top's reconstruction and cover were chosen, and weren't tested against others. For this record DFT relaxed all but the 45 held atoms of the slab's 128 (Al₄₈B₃N₄₉H₁₉F₉), in a periodic cell of 10.75 by 10.75 Å at 120° (1.00 nm²) that is 25 Å high. Any DFT that went into making the slab beforehand, as for its lattice constants, was done in our DFT code, another plane-wave PAW code.", "dft": "Plane-wave PAW DFT in VASP 6.6.1, with a cutoff of 500 eV, a 2×2 mesh of k-points shifted from Γ by 0.5 and 0.5 of a step, Gaussian smearing of 0.02 eV and a dipole correction. Each gas is one molecule in a box, at the same cutoff. The PAW datasets are VASP's Al, B_GW, F_GW_new, H_GW and N_GW_new, whose projectors are applied in real space on slabs. Structures were converged on r²SCAN+rVV10's own forces, to 0.03 eV/Å unless a doubt says otherwise, by our optimiser, in which a learned potential only chooses the next point. Each energy is then a single point from a fresh start, with its total moment held at a whole number. Where a closed shell on a slab had orbitals that polarise easily, or a narrow gap, a start with opposed moments was tried too, and a triplet if that won, if the gap was narrow or, in r²SCAN+rVV10, if one atom had filled and empty levels close together. A molecule with a small gap was tried at other total moments. Other methods began from r²SCAN+rVV10's moments, and on a slab kept an open shell's total. The lowest state is given, and that search can miss a lower one. The values in HSE06-D3(BJ), rev-vdW-DF2 and RPBE are such single points on r²SCAN+rVV10's structures, and not those methods' own minima or saddles. RPBE has no dispersion term, so can put a state that dispersion binds, as it does a large adsorbed molecule, far too high. The values on a finer k-mesh are single points on the same structures. Short launches in RPBE start each run, seed its spins, and print the charges of r²SCAN+rVV10's orbitals, which they then hold still. Their energies and forces, of which VASP can warn, aren't used.", "search": "Paths were searched with the potential PET-MAD (PET-MAD-S 1.6, learned from r²SCAN without spin), with D3(BJ) added. From 1 choice of reacting atoms it relaxed 98 poses with the bonds half made, tried to climb from 4 of them to saddles, and drove the bonds from 26 other starts, and found 1 path. One of the lowest paths was then tried in DFT. Each saddle has a negative curvature in DFT, and was followed down on both sides. A lower path, or another reaction altogether, may exist.", "zero_point_terms": "They are harmonic, from the vibrations of 12 atoms at and around the reacting bonds, with all the others held. Each is for r²SCAN+rVV10's own states, and needn't suit a method whose value is between others. DFT's are from central differences of 0.03 Å, which soften the turning of an X–H, so that a free H₂'s or HF's reads up to about 200i cm⁻¹. "}, "known_errors": ["This sort of step missed our check against measurements. Against 6 measured barriers to the desorption of H₂ from Si, Ge and diamond, and of HCl and HBr from Ge, with zero-point terms added and the lowest of our mechanisms for each, r²SCAN+rVV10 was off by 0.33 eV on average (15% of their mean size), and too high in 4. On the same structures the error was 0.34 eV (15%) in HSE06-D3(BJ), 0.43 eV (19%) in rev-vdW-DF2, 0.49 eV (21%) in RPBE. Of 8 differences over 0.3 eV between those cases, r²SCAN+rVV10 had the right sign in 8, and was off by 0.63 eV (39%) on average. Most of the references rest on desorption peaks with an assumed prefactor, and are uncertain by about 15%. The largest misses, on diamond, are each for one mechanism. These checks, and any counts of repeated searches, are from calculations in our DFT code, another code. On our DFT code's structures for 81 cases, VASP's barriers and energies differed from that code's by a mean 0.016 eV in r²SCAN+rVV10 (1.4% of their mean size), by 0.009 eV or less in HSE06-D3(BJ) and RPBE (under 1%), and by 0.031 eV in rev-vdW-DF2 (3%). In the 38 quickest of 64 cases that were repeated whole, r²SCAN+rVV10's values differed by a median 0.013 eV (1%). But three of those searches ended with another path or site, and had values up to fourfold, or 1.5 eV, apart.", "In 94 random steps of this kind, a second search with two to four times the tries found a path more than 0.1 eV lower, or one with no barrier, in 6, where barriers averaged 1.0 eV. Six slower ones hadn't ended, and neither search can find a mechanism that wasn't among its routes.", "In our DFT code, a finer k-mesh moved barriers and reaction energies by under 0.01 eV on average (under 1%), and by 0.17 eV at most.", "Energies are electronic ones, extrapolated to no smearing, with no zero-point, thermal or entropy terms and no spin–orbit coupling. They hold for this slab and coverage, and the slab's size wasn't varied for this case."], "doubts": ["Some of these results are doubtful; see the notes after them."], "reacting_bonds": {"site_and_mechanism": "the two groups join and leave", "bonds_to_form": ["N126–H125"], "bonds_to_break": ["Al3–H125"], "bonds_free_to_break_or_stay": ["Al6–N126"]}, "outcome": "One saddle was found on the path. The path's largest rise is from the surface before the step to the products apart.", "values": [{"quantity": "barrier", "definition": "The energy of the saddle less that of the surface before the step.", "eV": {"r²SCAN+rVV10": 2.59, "HSE06-D3(BJ)": 2.62, "rev-vdW-DF2": 2.39, "RPBE": 2.33, "r²SCAN+rVV10 on a finer k-mesh": 2.59}, "agreement": "The slab's 3 methods with dispersion span 0.23 eV, or 9% of r²SCAN+rVV10's value.", "zero_point_term_to_add_eV": {"r²SCAN+rVV10": -0.1}}, {"quantity": "reverse barrier", "definition": "The energy of the saddle less that of the path's end.", "eV": {"r²SCAN+rVV10": 0.78, "HSE06-D3(BJ)": 0.75, "rev-vdW-DF2": 0.55, "RPBE": 0.63, "r²SCAN+rVV10 on a finer k-mesh": 0.78}, "agreement": "The slab's 3 methods with dispersion span 0.23 eV, or 29% of r²SCAN+rVV10's value.", "zero_point_term_to_add_eV": {"r²SCAN+rVV10": -0.21}}, {"quantity": "largest rise", "definition": "Each method's own largest rise from one state to a later one, between the reactants and the products, among the states that it calculated. In r²SCAN+rVV10 it's from the surface before the step to the products apart.", "eV": {"r²SCAN+rVV10": 4.22, "HSE06-D3(BJ)": 4.27, "rev-vdW-DF2": 3.91, "RPBE": 3.31, "r²SCAN+rVV10 on a finer k-mesh": 4.22}, "agreement": "The slab's 3 methods with dispersion span 0.36 eV, or 9% of r²SCAN+rVV10's value.", "zero_point_term_to_add_eV": {"r²SCAN+rVV10": -0.04}}, {"quantity": "reaction energy", "definition": "The energy of the products apart less that of the surface before the step. It's negative where the step releases energy. The surface after is the lowest of 2 relaxed forms.", "eV": {"r²SCAN+rVV10": 4.22, "HSE06-D3(BJ)": 4.27, "rev-vdW-DF2": 3.91, "RPBE": 3.31, "r²SCAN+rVV10 on a finer k-mesh": 4.22}, "agreement": "The slab's 3 methods with dispersion agree on the sign, and span 0.36 eV, or 9% of r²SCAN+rVV10's value. RPBE, without dispersion, has the same sign as r²SCAN+rVV10.", "zero_point_term_to_add_eV": {"r²SCAN+rVV10": -0.04}}, {"quantity": "reaction energy before anything leaves", "definition": "The energy of the path's end less that of the surface before the step.", "eV": {"r²SCAN+rVV10": 1.81, "HSE06-D3(BJ)": 1.87, "rev-vdW-DF2": 1.84, "RPBE": 1.71, "r²SCAN+rVV10 on a finer k-mesh": 1.81}, "agreement": "The slab's 3 methods with dispersion agree on the sign, and span 0.06 eV, or 3% of r²SCAN+rVV10's value. RPBE, without dispersion, has the same sign as r²SCAN+rVV10.", "zero_point_term_to_add_eV": {"r²SCAN+rVV10": 0.11}}, {"quantity": "desorption energy of what leaves", "definition": "The energy of the products apart less that of the path's end. It includes the surface's relaxation afterwards, and no barrier to it was searched for.", "eV": {"r²SCAN+rVV10": 2.4, "HSE06-D3(BJ)": 2.4, "rev-vdW-DF2": 2.07, "RPBE": 1.6, "r²SCAN+rVV10 on a finer k-mesh": 2.4}, "agreement": "The slab's 3 methods with dispersion agree on the sign, and span 0.33 eV, or 14% of r²SCAN+rVV10's value. RPBE, without dispersion, has the same sign as r²SCAN+rVV10.", "zero_point_term_to_add_eV": {"r²SCAN+rVV10": -0.16}}], "rate_constants": {"about": "log₁₀ of rates in s⁻¹ over one saddle at one site, by harmonic transition-state theory. Each takes its method's energies, and r²SCAN+rVV10's quantum vibrations of the atoms that the zero-point terms cover, with those under 50 cm⁻¹ raised to that. The spread is that of the methods with dispersion. It isn't the whole error, since tunnelling, other paths, anharmonic motion and the other atoms' entropy are left out. None is given where a barrier is too low for the theory, or from a molecule that the method binds by under 3kT. They haven't been checked against measurements, and aren't rates of growth or etching.", "tables": [{"of": "From the surface before the step over the saddle. The products lie above this saddle, so the whole step can be far slower.", "rates": [{"celsius": 1100, "log10_per_second": {"r²SCAN+rVV10": 4.6, "HSE06-D3(BJ)": 4.5, "rev-vdW-DF2": 5.3, "RPBE": 5.5}, "spread_in_decades": 0.8}, {"celsius": 1350, "log10_per_second": {"r²SCAN+rVV10": 6.0, "HSE06-D3(BJ)": 5.9, "rev-vdW-DF2": 6.6, "RPBE": 6.8}, "spread_in_decades": 0.7}, {"celsius": 1600, "log10_per_second": {"r²SCAN+rVV10": 7.1, "HSE06-D3(BJ)": 7.0, "rev-vdW-DF2": 7.6, "RPBE": 7.8}, "spread_in_decades": 0.6}]}, {"of": "Backwards from the path's end over the saddle. The molecule can desorb instead, so this doesn't rank gases by how readily they react.", "rates": [{"celsius": 1100, "log10_per_second": {"r²SCAN+rVV10": 11.0, "HSE06-D3(BJ)": 11.0, "rev-vdW-DF2": 11.8, "RPBE": 11.5}, "spread_in_decades": 0.8}, {"celsius": 1350, "log10_per_second": {"r²SCAN+rVV10": 11.3, "HSE06-D3(BJ)": 11.4, "rev-vdW-DF2": 12.0, "RPBE": 11.8}, "spread_in_decades": 0.7}, {"celsius": 1600, "log10_per_second": {"r²SCAN+rVV10": 11.6, "HSE06-D3(BJ)": 11.7, "rev-vdW-DF2": 12.2, "RPBE": 12.0}, "spread_in_decades": 0.6}]}]}, "notes": ["HSE06-D3(BJ)'s exact exchange is on VASP's coarser grid (PRECFOCK = Fast). "], "states": {"about": "All of these are r²SCAN+rVV10's, unless a key names another method. An atom's number is its place in the cell, and a bonded neighbour is any atom within about 1.3 times the sum of the covalent radii, which at a saddle can be a mere contact. Energies count from the surface before the step, with any arriving gas far away. An imaginary wavenumber is from DFT's curvature along a direction that the optimiser's model gave, so its size is roughly a lower limit. Stiff vibrations are the harmonic ones above 1300 cm⁻¹, of the atoms around the reacting bonds alone. An atom's moment is that within its Voronoi cell. A slab's gap and edges are those of the whole thin slab at its k-points, surface states and underside included, so they aren't the material's own. Those points omit Γ, so they can overstate even the slab's gap, and serve only to compare states. Where a molecule has no bound empty level, its LUMO is a state of its box. The dipole is the whole cell's, and is positive where its positive end is on top. Bader's charges are from VASP's smooth valence density, in basins that critic2 found, and in tests lay up to 0.23 e from those of our DFT code (about 6% of Si's, and 10% of H's). ", "in_order": [{"state": "the surface before the step", "is": "a minimum", "energy_eV": 0.0, "lengths_Å": {"N126–H125": 3.85, "Al3–H125": 1.59, "Al6–N126": 2.0}, "stiff_vibrations_per_cm": [1540, 1902, 3361, 3461], "bonded_neighbours_Å": {"Al3": "H125 1.59, N17 1.91, N13 1.92, N15 1.92", "Al6": "N20 1.87, N17 1.88, N16 1.95, N126 2.00", "H125": "Al3 1.59", "N126": "H128 1.02, H127 1.02, Al6 2.00, Al10 2.02"}, "bader_charges_e": {"Al3": 2.35, "Al6": 2.4, "H125": -0.73, "N126": -1.72}, "gap_eV": {"r²SCAN+rVV10": 4.2, "HSE06-D3(BJ)": 5.0}, "band_edges_from_the_vacuum_eV": {"r²SCAN+rVV10": {"highest_filled": -7.56, "lowest_empty": -3.36}, "HSE06-D3(BJ)": {"highest_filled": -8.07, "lowest_empty": -3.07}}, "dipole_e_Å": 0.06}, {"state": "the path's start", "is": "a minimum", "energy_eV": 0.0, "lengths_Å": {"N126–H125": 3.85, "Al3–H125": 1.59, "Al6–N126": 2.0}}, {"state": "the saddle", "is": "a saddle", "energy_eV": 2.59, "lengths_Å": {"N126–H125": 1.41, "Al3–H125": 2.18, "Al6–N126": 1.86}, "angles_deg": {"Al3–H125–N126": 130, "Al6–N126–H125": 85}, "imaginary_wavenumber_per_cm": 1325, "stiff_vibrations_per_cm": [1537, 3449, 3545], "bonded_neighbours_Å": {"Al3": "N13 1.89, N17 1.92, N15 2.00", "Al6": "N126 1.86, N17 1.89, N16 1.89, N20 1.89", "H125": "none", "N126": "H128 1.02, H127 1.02, Al6 1.86"}, "bader_charges_e": {"Al3": 2.01, "Al6": 2.42, "H125": -0.24, "N126": -1.51}, "gap_eV": {"r²SCAN+rVV10": 1.51, "HSE06-D3(BJ)": 2.04}, "dipole_e_Å": 0.11, "other_bonds_since_the_reactants": "Al10–N126 parted"}, {"state": "the path's end", "is": "a minimum", "energy_eV": 1.81, "lengths_Å": {"N126–H125": 1.02, "Al3–H125": 3.53, "Al6–N126": 1.96}, "stiff_vibrations_per_cm": [1302, 1599, 1617, 3299, 3388, 3410], "bonded_neighbours_Å": {"Al3": "N13 1.90, N17 1.93, N15 1.95", "Al6": "N16 1.86, N17 1.87, N20 1.90, N126 1.96", "H125": "N126 1.02", "N126": "H128 1.02, H125 1.02, H127 1.03, Al6 1.96"}, "bader_charges_e": {"Al3": 1.72, "Al6": 2.41, "H125": 0.49, "N126": -1.5}, "moments_muB": {"cell": 0.0, "Al3": -0.55, "Al1": 0.5}, "gap_eV": {"r²SCAN+rVV10": 1.54, "HSE06-D3(BJ)": 2.0}, "dipole_e_Å": 0.24, "other_bonds_since_the_reactants": "Al10–N126 parted"}, {"state": "the surface after the step", "is": "a minimum", "bonded_neighbours_Å": {"Al3": "N17 1.90, N13 1.90, N15 1.97", "Al6": "N17 1.89, N16 1.89, N20 1.96"}, "bader_charges_e": {"Al3": 1.85, "Al6": 1.88}, "moments_muB": {"cell": 0.0, "Al3": 0.36, "Al6": -0.34}, "gap_eV": {"r²SCAN+rVV10": 1.38, "HSE06-D3(BJ)": 1.78}, "band_edges_from_the_vacuum_eV": {"r²SCAN+rVV10": {"highest_filled": -5.61, "lowest_empty": -4.24}, "HSE06-D3(BJ)": {"highest_filled": -5.73, "lowest_empty": -3.94}}, "dipole_e_Å": -0.18}, {"state": "the leaving gas", "is": "a molecule of NH₃", "lengths_Å": {"N126–H125": 1.01}, "stiff_vibrations_per_cm": [1662, 1665, 3447, 3568, 3571], "bonded_neighbours_Å": {"H125": "N126 1.01", "N126": "H125 1.01, H127 1.01, H128 1.01"}, "bader_charges_e": {"H125": 0.41, "N126": -1.23}, "homo_lumo_gap_eV": {"r²SCAN+rVV10": 6.21, "HSE06-D3(BJ)": 6.76}}]}, "structures": {"about": "Positions in Å of the reacting groups and the atoms that hold them, with the vacuum along +z. The slab is periodic in its plane, so two bonded atoms may be printed a cell apart. The minima and saddles are r²SCAN+rVV10's.", "the path's start": "Al3 0.93 1.57 16.16; Al6 3.55 3.30 16.07; Al10 3.56 6.04 16.07; N13 1.76 -0.01 15.46; N15 -0.87 1.53 15.49; N16 4.43 1.63 15.56; N17 1.78 3.13 15.46; N20 4.58 4.65 15.30; H125 1.09 1.58 17.74; N126 3.40 4.66 17.53; H127 4.27 4.66 18.07; H128 2.63 4.66 18.19", "the saddle": "Al3 1.09 1.49 16.15; Al6 3.58 3.12 16.09; Al10 3.57 6.21 15.71; N13 1.74 -0.08 15.33; N15 -0.81 1.55 15.55; N16 4.48 1.58 15.46; N17 1.80 3.12 15.44; N20 4.49 4.65 15.46; H125 2.67 1.79 17.63; N126 3.42 2.94 17.93; H127 4.23 2.68 18.49; H128 2.80 3.54 18.47", "the path's end": "Al3 0.96 1.52 16.17; Al6 3.58 3.08 16.04; Al10 3.57 6.22 15.68; N13 1.77 -0.03 15.42; N15 -0.87 1.54 15.48; N16 4.49 1.56 15.45; N17 1.80 3.11 15.45; N20 4.48 4.65 15.47; H125 3.65 2.20 18.36; N126 3.64 3.16 18.00; H127 4.49 3.63 18.34; H128 2.82 3.62 18.38"}, "notes_on_the_results": {"doubts": ["As relaxed, the surface differs from the surface as it was built and described: it has gained 1 Al–N bond.", "A lower electronic state turned up at the path's end, and was relaxed there. The path itself was followed in a higher one."]}, "run_times": ["relaxations with the learned potential PET-MAD and D3(BJ) (128 atoms): 160 s on 8 vCPUs (AMD EPYC).", "search for the step's paths with the learned potential PET-MAD and D3(BJ) (128 atoms): 1,720 s on 16 vCPUs (AMD EPYC).", "r²SCAN+rVV10 relaxation in VASP, with the learned potential PET-MAD choosing the steps, 4 runs (124 to 128 atoms): 457 to 3,462 s each on 32 vCPUs (AMD EPYC).", "r²SCAN+rVV10 single point in VASP, after a rough start in RPBE, 12 runs (124 to 128 atoms): 332 to 5,712 s each on 32 vCPUs (AMD EPYC, Intel Xeon).", "r²SCAN+rVV10 search for saddles and their ends in VASP, with the learned potential PET-MAD choosing the steps (128 atoms): 4,498 s on 32 vCPUs (AMD EPYC).", "r²SCAN+rVV10 relaxation of a molecule in VASP, with the learned potential PET-MAD choosing the steps (4 atoms): 164 s on 8 vCPUs (AMD EPYC).", "r²SCAN+rVV10 single point of a molecule in VASP, after a rough start in RPBE, 2 runs (4 atoms): 58 to 125 s each on 8 vCPUs (AMD EPYC).", "rev-vdW-DF2 single point of a molecule in VASP, after a rough start in RPBE (4 atoms): 51 s on 8 vCPUs (AMD EPYC).", "RPBE single point of a molecule in VASP, after a rough start in RPBE (4 atoms): 23 s on 8 vCPUs (AMD EPYC).", "HSE06-D3(BJ) single point of a molecule in VASP, after a rough start in RPBE (4 atoms): 43 s on 8 vCPUs (AMD EPYC).", "rev-vdW-DF2 single point in VASP, after a rough start in RPBE, 2 runs (128 atoms): 285 to 300 s each on 16 vCPUs (AMD EPYC, Intel Xeon).", "RPBE single point in VASP, after a rough start in RPBE, 2 runs (128 atoms): 305 to 455 s each on 16 vCPUs (AMD EPYC).", "HSE06-D3(BJ) single point in VASP, after a rough start in RPBE, 4 runs (124 to 128 atoms): 1,176 to 3,816 s each on 32 vCPUs (AMD EPYC, Intel Xeon).", "rev-vdW-DF2 single point in VASP, after a rough start in RPBE, 2 runs (124 to 128 atoms): 566 to 976 s each on 32 vCPUs (AMD EPYC).", "RPBE single point in VASP, after a rough start in RPBE, 2 runs (124 to 128 atoms): 337 to 454 s each on 32 vCPUs (AMD EPYC).", "r²SCAN+rVV10 force constants by finite differences in VASP, 4 runs (124 to 128 atoms): 9,487 to 17,410 s each on 32 vCPUs (AMD EPYC).", "r²SCAN+rVV10 force constants by finite differences in VASP (4 atoms): 805 s on 8 vCPUs (AMD EPYC)."]}